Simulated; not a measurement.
{"formula": "ZrNiP2", "space_group": "P4/nmm", "property": "electric field gradients and quadrupole couplings", "method": {"name": "r²SCAN", "program": "our DFT code", "known_error": "In our tests on 74 crystals, 83 quadrupole couplings of various elements lay typically 10% from the measured ones, and within 25% four times in five, though small ones can be far off."}, "notes": ["The gradients are for atoms at rest. Vzz is the tensor's principal value of largest size. A coupling is the size of eQVzz/h, for the isotope's tabulated quadrupole moment Q (Stone, IAEA, INDC(NDS)-0833, 2021). A site's number counts its element's sites in the structure's order.", "The gradient at Ni is less sure than the known error says. In our repeats of gradients over 0.3 × 10²¹ V/m² that passed our other checks, our DFT code's and VASP's sizes differed by over a quarter at 17 of 48 sites of Ni and 12 of 44 of Ir, against 4% of all others."], "caution": "Some of these results are doubtful; see the notes after them.", "structure": {"origin_choice": 2, "cell": {"a": 3.597, "c": 8.942}, "sites": [["Zr", "2c", 0.25, 0.25, 0.2695], ["Ni", "2a", 0.75, 0.25, 0], ["P", "2b", 0.75, 0.25, 0.5], ["P", "2c", 0.25, 0.25, 0.8469]], "relaxed_in": "r²SCAN", "starting_structure": "a calculated one from the Materials Project"}, "values": {"sites": {"Zr": {"Vzz_1e21_V_per_m2": -0.73, "asymmetry": 0.0, "isotope": "91Zr", "quadrupole_coupling_size_MHz": 3.11, "highest_NQR_line_MHz": 0.934}, "Ni": {"Vzz_1e21_V_per_m2": 2.78, "asymmetry": 0.0, "Vzz_axis": "along c", "isotope": "61Ni", "quadrupole_coupling_size_MHz": 10.9, "highest_NQR_line_MHz": 5.45}, "P1": {"Vzz_1e21_V_per_m2": -9.73, "asymmetry": 0.0}, "P2": {"Vzz_1e21_V_per_m2": 1.02, "asymmetry": 0.0}}}, "ground_state": {"method": "r²SCAN", "program": "our DFT code", "energy_above_hull_meV_per_atom": 25, "magnetic_order": "none"}, "notes_on_the_results": {"notes": ["By Löwdin's projections, Ni's d orbitals hold 8.92 electrons, and dxy + dx²−y² − (dxz + dyz)/2 − dz² is +0.04, with z along the axis of Vzz. These counts move charge from anions to cations, so they compare only between sites with like neighbours, and to about 0.03 electron. A positive imbalance makes Vzz more positive, but uneven p orbitals, which aren't counted, often outweigh it.", "At Zr, P1 and P2, a coarser mesh of k-points may change the gradient by up to a quarter, or by 0.04 × 10²¹ V/m² where it is small."]}, "run_times": {"this_property": ["Our DFT code, r²SCAN single point with electric field gradients (8 atoms, 3,468 k-points): 14 s on 16 vCPUs (Intel Xeon).", "Our DFT code, r²SCAN single point with electric field gradients (8 atoms, 1,620 k-points): 22 s on 4 vCPUs (Intel Xeon).", "Our DFT code, r²SCAN single point (8 atoms, 768 k-points): 10 s on 4 vCPUs (AMD EPYC).", "Together these used 5.9 vCPU-minutes."]}}